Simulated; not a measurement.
{"formula": "CuAlO2", "space_group": "P6_3/mmc", "property": "phonon spectrum", "method": {"name": "harmonic phonons by finite displacements in r²SCAN", "program": "The DFT code for the forces and phonopy 4.13 for the interpolation, with our own scripts for the force constants and sums", "known_error": "In our tests of r²SCAN on insulators without moments, the highest optical frequency at Γ, without any longitudinal shift, was typically 1.3% from the measured one (91 crystals) and the entropy at 298 K 1.2% (62), with nine in ten within about 6 and 4%, but one soft polar mode was 30% too low."}, "notes": ["The force constants are from frozen waves at 8 distinct wavevectors, on a superlattice that is at least 11 Å across.", "The LO–TO splitting is from Born charges and ε∞ found by perturbation theory with r²SCAN.", "The optical frequencies at Γ are without the shift of the longitudinal modes.", "The sums over the modes are given whether or not the crystal survives to each temperature, and leave out anharmonicity and thermal expansion.", "An instability between the calculated wavevectors could be missed, as could a weak one to a uniform strain.", "The Debye temperature is that of a Debye spectrum with the same mean frequency, and can lie far from the usual one, which rests on the sound waves.", "The dispersion's lines are in the reciprocal axes of the conventional cell, and run from Γ up to the wave that doubles the primitive cell. A point with * is interpolated, which is least sure for the lowest branches, and can make a real mode imaginary. At ζ = 0 the longitudinal modes have their shift for that direction.", "The remaining notes are on the crystal's structure and ground state.", "r²SCAN puts Cu's and Ag's filled d levels too high, so such a compound's gap is typically 0.8 to 1.5 eV too narrow, and can close."], "values": {"has_imaginary_modes": false, "highest_frequency_cm-1": 881, "optical_frequencies_at_gamma_cm-1": [77, 77, 108, 108, 158, 158, 270, 340, 427, 427, 442, 442, 465, 498, 498, 507, 507, 696, 773, 811, 862], "highest_longitudinal_frequency_at_gamma_cm-1": 881, "frequencies_at_zone_boundary_cm-1": {"A": [43, 43, 43, 43, 139, 139, 139, 139, 156, 156, 421, 421, 434, 434, 434, 434, 503, 503, 503, 503, 791, 791, 874, 874], "M": [110, 112, 116, 118, 223, 239, 310, 324, 328, 332, 399, 421, 530, 532, 535, 541, 550, 551, 621, 630, 672, 690, 702, 730], "L": [113, 113, 115, 115, 232, 232, 316, 316, 330, 330, 410, 410, 522, 522, 546, 546, 553, 553, 625, 625, 676, 676, 720, 720]}, "dispersion_cm-1": {"(ζ, 0, 0)": {"ζ = 0": [0, 0, 0, 77, 77, 108, 108, 158, 161, 270, 340, 427, 427, 442, 442, 465, 498, 498, 507, 661, 696, 773, 811, 862], "ζ = 1/8*": [52, 70, 96, 109, 109, 136, 180, 188, 225, 273, 335, 428, 443, 444, 461, 468, 504, 512, 572, 667, 682, 767, 773, 802], "ζ = 1/4": [100, 109, 113, 114, 117, 224, 244, 248, 328, 363, 368, 417, 425, 441, 497, 507, 519, 528, 624, 641, 678, 694, 751, 782], "ζ = 3/8*": [110, 110, 116, 116, 181, 248, 295, 306, 319, 358, 412, 429, 485, 485, 525, 530, 535, 544, 614, 623, 688, 691, 721, 750], "ζ = 1/2": [110, 112, 116, 118, 223, 239, 310, 324, 328, 332, 399, 421, 530, 532, 535, 541, 550, 551, 621, 630, 672, 690, 702, 730]}, "(ζ, ζ, 0)": {"ζ = 0": [0, 0, 0, 77, 77, 108, 108, 158, 161, 270, 340, 427, 427, 442, 442, 465, 498, 498, 507, 661, 696, 773, 811, 862], "ζ = 1/6*": [105, 110, 113, 116, 136, 247, 272, 284, 332, 392, 392, 398, 462, 475, 478, 488, 520, 524, 643, 661, 667, 670, 741, 772], "ζ = 1/4": [108, 114, 115, 117, 202, 243, 309, 329, 392, 402, 485, 485, 489, 497, 505, 515, 517, 530, 621, 631, 667, 686, 702, 732], "ζ = 1/3*": [107, 114, 114, 117, 236, 236, 296, 302, 492, 492, 495, 499, 499, 511, 511, 512, 524, 524, 578, 588, 682, 682, 704, 704], "ζ = 1/2": [110, 112, 116, 118, 223, 239, 310, 324, 328, 332, 399, 421, 530, 532, 535, 541, 550, 551, 621, 630, 672, 690, 702, 730]}, "(0, 0, ζ)": {"ζ = 0": [0, 0, 0, 77, 77, 108, 108, 158, 158, 270, 340, 427, 427, 442, 442, 465, 498, 498, 507, 507, 773, 811, 862, 881], "ζ = 1/8*": [11, 11, 40, 73, 73, 112, 112, 156, 156, 256, 352, 428, 428, 442, 442, 462, 499, 499, 506, 506, 774, 809, 863, 881], "ζ = 1/4*": [21, 21, 64, 64, 79, 120, 120, 153, 153, 227, 375, 429, 429, 440, 440, 453, 500, 500, 506, 506, 778, 804, 866, 879], "ζ = 3/8*": [32, 32, 54, 54, 118, 130, 130, 147, 147, 193, 399, 432, 432, 437, 437, 439, 501, 501, 504, 504, 784, 798, 870, 877], "ζ = 1/2": [43, 43, 43, 43, 139, 139, 139, 139, 156, 156, 421, 421, 434, 434, 434, 434, 503, 503, 503, 503, 791, 791, 874, 874]}}, "density_of_states": {"bin_width_cm-1": 50, "percent_of_modes": [0, 2, 16, 3, 7, 2, 8, 4, 8, 8, 15, 3, 6, 8, 6, 3, 0, 0]}, "mean_frequency_cm-1": 420, "mean_frequency_by_element_cm-1": {"Cu": 174, "Al": 432, "O": 537}, "debye_temperature_of_the_mean_frequency_K": 806, "widest_gap_cm-1": 0, "zero_point_energy_meV_per_atom": 78.1, "vibrational_free_energy_meV_per_atom": {"50 K": 78, "100 K": 77, "200 K": 70, "298 K": 56, "600 K": -18, "1000 K": -171}, "vibrational_entropy_J_per_K_mol_atoms": {"50 K": 0.9, "100 K": 3.7, "200 K": 10.1, "298 K": 16.1, "600 K": 30.4, "1000 K": 42.3}, "isochoric_heat_capacity_J_per_K_mol_atoms": {"50 K": 2.4, "100 K": 6.0, "200 K": 12.9, "298 K": 17.5, "600 K": 22.6, "1000 K": 24.0}, "isochoric_specific_heat_at_298_K_J_per_g_K": 0.571, "mean_on_site_force_constant_N_per_m": {"Cu": 173, "Al": 333, "O": 294}, "rms_displacement_along_one_axis_at_298_K_Å": {"Cu": 0.086, "Al": 0.058, "O": 0.062}, "rms_displacement_along_one_axis_at_0_K_Å": {"Cu": 0.045, "Al": 0.042, "O": 0.048}, "rms_displacement_by_axis_at_298_K_Å": {"Cu": {"c": 0.054, "perpendicular to c": 0.098}, "Al": {"c": 0.063, "perpendicular to c": 0.055}, "O": {"c": 0.058, "perpendicular to c": 0.064}}}, "measured": ["Measured on CuAlO2 (rhombohedral delafossite, R-3m): highest zone-centre phonon 767.2 cm⁻¹ (Raman spectroscopy).", "Measured on CuAlO2 (delafossite, R-3m): highest zone-centre phonon 767 cm⁻¹ (powder, Raman spectroscopy).", "Measured on CuAlO2 (R-3m): standard entropy 67 J/(mol K) (298 K).", "Measured on CuAlO2 (R-3m): standard entropy 16 cal/(mol K) (298 K)."], "structure": {"cell": {"a": 2.845, "c": 11.295}, "sites": [["Cu", "2c", "1/3", "2/3", 0.25], ["Al", "2a", 0, 0, 0], ["O", "4f", "1/3", "2/3", 0.0853]], "relaxed_in": "r²SCAN", "starting_structure": "a measured one from the Crystallography Open Database"}, "ground_state": {"method": "r²SCAN", "program": "dft", "energy_above_hull_meV_per_atom": 0, "magnetic_order": "none"}, "notes_on_the_results": {"notes": ["The zone's boundary is listed only where a wave doubles the cell. The softest mode there has 43% of its kinetic energy on Cu, 31% on O and 26% on Al, and moves the atoms mostly perpendicular to c.", "The spectrum has no gap wider than 6 cm⁻¹."]}, "run_times": {"this_property": ["r²SCAN single point (8 atoms, 576 k-points): 6 s on 4 vCPUs (AMD EPYC).", "r²SCAN single point, 34 runs: from 13 s (8 atoms, 576 k-points) to 66 s (32 atoms, 144 k-points) on 16 vCPUs, summing to 17 min.", "r²SCAN DFPT permittivity and Born charges with their ground state (8 atoms, 300 k-points, further k-points of its own for the field's response): 20 s on 4 vCPUs (Intel Xeon 6975P-C).", "phonopy, phonon spectrum and thermal properties from given force constants (8 atoms): 2 s on 4 vCPUs (Intel Xeon).", "phonopy, phonon density of states from given force constants (8 atoms): 2 s on 4 vCPUs (Intel Xeon).", "phonopy, phonon dispersion from given force constants (8 atoms): 2 s on 4 vCPUs (Intel Xeon).", "Together these used 4.6 vCPU-hours."]}}